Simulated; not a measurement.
{"formula": "LiMg4Ru2H13", "space_group": "P6_3/mmc", "property": "relaxed structure and formation energy", "method": {"name": "r²SCAN", "program": "dft", "known_error": "On compounds other than oxides and halides in our tests, it missed measured formation enthalpies by 0.06 eV per atom and volumes by 1.6% on average. Its competing phases and elements may have used one too. Put on one zero, their energies agreed within 0.13 meV per atom in nine of ten, but about one magnetic run in fifty ended in another state."}, "notes": ["The hull is built from a list of measured and predicted phases of these elements, in the same method. Most of those were relaxed by a learned potential and then loosely by DFT, which in a few left the potential's cell as it was.", "In our tests the cohesive energies of 22 transition metals missed by 0.4 eV per atom on average, and a compound carries its elements' errors in proportion.", "The formation energy leaves out zero-point energy, which matters with so much hydrogen.", "A label such as Mg1 counts that element's sites, in the structure's order.", "The formation energy is relative to bcc Li, hcp Mg, hcp Ru and H₂ molecules.", "Our list of phases has no other structure of this formula, so none was compared.", "The gap in r²SCAN is typically 20 to 30% too narrow, by our tests."], "caution": "Some of these results are doubtful; see the notes after them.", "structure": {"cell": {"a": 4.673, "c": 18.259}, "sites": [["Li", "2c", "1/3", "2/3", 0.25], ["Mg", "4e", 0, 0, 0.149], ["Mg", "4f", "1/3", "2/3", 0.5526], ["Ru", "4f", "1/3", "2/3", 0.1044], ["H", "2b", 0, 0, 0.25], ["H", "12k", 0.1653, 0.3306, 0.0515], ["H", "12k", 0.5007, 1.0014, 0.6596]], "relaxed_in": "r²SCAN", "before_relaxation": {"source": "a calculated one from the Materials Cloud three-dimensional crystals database, as copied in the data set Massive Atomic Diversity", "space_group": "P6_3/mmc", "cell": {"a": 4.643, "c": 18.256}, "sites": [["Li", "2c", "1/3", "2/3", 0.25], ["Mg", "4e", 0, 0, 0.1483], ["Mg", "4f", "1/3", "2/3", 0.5525], ["Ru", "4f", "1/3", "2/3", 0.104], ["H", "2b", 0, 0, 0.25], ["H", "12k", 0.1641, 0.3282, 0.0505], ["H", "12k", 0.4995, 0.999, 0.6594]]}}, "values": {"formation_energy_eV_per_atom": -0.411, "energy_above_hull_meV_per_atom": 0, "cohesive_energy_eV_per_atom": 2.98, "band_gap_eV": 3.51, "gap_is_direct": true, "least_direct_gap_eV": 3.51, "density_g_per_cm3": 3.07, "volume_Å3_per_atom": 8.63, "magnetic_order": "none", "dimensions_of_bonding": 3, "is_polar": false, "nearest_neighbours_Å": {"Ru–H": 1.67, "Mg–H": 1.84, "Li–H": 2.13}, "neighbours": {"Li": "6 H at 2.13 Å", "Mg1": "10 H (1 at 1.84, 3 at 2.23 and 6 at 2.34 Å)", "Mg2": "12 H (9 at 2.34 and 3 at 2.38 Å) [MgH₁₂ cuboctahedron]", "Ru": "6 H (3 at 1.67 and 3 at 1.68 Å) [RuH₆ octahedron]", "H1": "2 Mg at 1.84 Å (180° apart)", "H2": "1 Ru at 1.67 Å and 4 Mg (1 at 2.23 and 3 at 2.34 Å)", "H3": "1 Ru at 1.68 Å, 1 Li at 2.13 Å and 3 Mg (2 at 2.34 and 1 at 2.38 Å)"}, "shortest_distances_of_other_pairs_Å": {"Li–Ru": 2.66, "Mg–Ru": 2.82, "Mg–Mg": 3.22, "Li–Mg": 3.27}, "lowest_mixture_of_other_formulas": [{"formula": "LiMg2RuH7", "space_group": "P6_3/mmc", "share_of_atoms": 0.55, "formation_energy_eV_per_atom": -0.418, "structure_is_from": "the Materials Project"}, {"formula": "Mg2RuH6", "space_group": "Fm-3m", "share_of_atoms": 0.45, "formation_energy_eV_per_atom": -0.403, "structure_is_from": "the Materials Project"}], "energy_above_that_mixture_meV_per_atom": 0}, "notes_on_the_results": {"notes": ["A learned potential took the relaxation's first steps, and DFT finished it. Its relaxation looked for no distortion of lower symmetry, except any that an order of spins or orbitals brings. A separate calculation of its harmonic phonons, in the same method, gave an imaginary mode. That may mean that the crystal would distort at 0 K. These values are for the structure as given.", "Through its 6 H, Li shares faces with 2 Ru, edges with 6 Mg, and corners with 6 Mg. Through its 10 H, Mg1 shares faces with 3 Mg and 3 Ru, edges with 3 Li, and corners with 10 Mg. Through its 12 H, Mg2 shares faces with 6 Mg and 4 Ru, and corners with 3 Li and 9 Mg. Through its 6 H, Ru shares faces with 1 Li and 7 Mg.", "The relaxed crystal is itself among the listed phases, one built by analogy with a form of LiMg₄Os₂H₁₃.", "No moments survive from a start with parallel spins.", "The band gap is direct, at M."]}, "run_times": {"relaxation_and_ground_state": ["The learned potential PET-MAD, first guess at the structure, which DFT may not use (40 atoms): 11 s on 4 vCPUs (AMD EPYC).", "r²SCAN single point (40 atoms, 50 k-points, spin-polarised): 23 s on 4 vCPUs (AMD EPYC).", "r²SCAN single point (40 atoms, 128 k-points): 6 s on 16 vCPUs (AMD EPYC).", "r²SCAN relaxation (40 atoms, 50 k-points, 5 steps): 10 s on 16 vCPUs (AMD EPYC).", "r²SCAN single point with band energies, 3 runs (40 atoms, 50 k-points): from 8 s (bands at 17 k-points) to 10 s (bands at 44 k-points) on 16 vCPUs (AMD EPYC), summing to 26 s.", "Together these used 13 vCPU-minutes."]}}